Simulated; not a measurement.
{"material": "amorphous Ta₀.₅Ti₀.₅O₁.₆₄N₀.₄₁ on GaN", "family": "amorphous insulators on GaN and silicon carbide", "design": {"channel": "GaN", "host": "Ti", "guest": "Ta", "share": 0.5, "nitrogen": 0.2}, "what": "one cell of amorphous Ta₀.₅Ti₀.₅O₁.₆₄N₀.₄₁", "formula": "Ta17Ti17N15O54", "method": "Quenched from the melt with the learned potential PET-MAD, which also gave the vibrations, and relaxed with its cell in r²SCAN (our DFT code). The gap with vibrations is from one snapshot, so its difference from the gap at rest is noisy. A gap is at Γ. It passes over one filled level for every 20 anions, and up to as many empty ones that are spread over fewer than ten atoms. The optical permittivity is from r²SCAN in VASP.", "check_against_measurements": {"summary": "Barriers for holes were compared with 18 photoemission values from three groups, mostly of simple oxides on GaN. A change of insulator within one group's values was 0.63 eV off, against 1.03 eV for predicting no change, but among the metal oxides alone it was hardly better than predicting no change. Barriers for electrons failed the same check (1.6 eV off, no better than no change), and oxynitrides, the interface's own dipole and the other properties are unchecked.", "properties": {"barrier for holes": {"bar": "missed, with an error in a change of 0.63 eV, where 0.5 was allowed and predicting no change gives 1.03", "least_change_taken_as_resolved": "0.65 eV"}}, "failed": {"barrier for electrons": "an error in a change of 1.63 eV, against a bar of 0.50 and 1.60 for predicting no change"}}, "known_limit": "Against 12 measured cases on GaN and SiC, ten of this method's conduction edges were within about 0.8 eV, as often high as low. MgO's was about 3 eV too low, and that of an oxide of Al and Ti 1.5 eV too high. So a change in the barrier for electrons between insulators was no better than predicting none.", "caveats": ["By our own rule, a cell is partly crystallised if its cations' strongest Bragg peak is over half a perfect crystal's. Glassy ones have 0.15 to 0.4 of it, and some lie between.", "The hybrid's gaps of these glasses can miss those of real films by about 2 eV either way. Silica's is 9.9 eV against a measured 8.9 (Afanas'ev and Stesmans, 2000), and MgO's barriers on GaN are 2.3 eV for holes and 0.1 for electrons, against a measured 1.2 and 2.8 (Supardan and colleagues, 2019)."], "quench_ps": 13.8, "partly_crystallised": false, "density_g_cm3": 6.337, "optical_permittivity_zz": 5.64, "gap_ev": {"r2scan": 2.679, "hse06": 3.607, "dielectric_dependent_pbe0": 3.775, "dielectric_dependent_pbe0_with_vibrations": 3.59}, "cations": {"Ta": {"anions_around": 5.882, "median_bond_angstrom": 2.013}, "Ti": {"anions_around": 5.412, "median_bond_angstrom": 1.944}}, "largest_force_left_ev_angstrom": 0.051, "structure_from_learned_potential": {"lattice_angstrom": [[10.946, 0.0, 0.0], [0.0, 10.946, 0.0], [0.0, 0.0, 10.946]], "sites_fractional": [["Ta", 0.9467, 0.2237, 0.6629], ["O", 0.6193, 0.7889, 0.8924], ["Ti", 0.933, 0.9711, 0.1455], ["Ti", 0.071, 0.3693, 0.9678], ["Ti", 0.0107, 0.8524, 0.7625], ["Ti", 0.883, 0.835, 0.4206], ["O", 0.9067, 0.4191, 0.0223], ["N", 0.7192, 0.5559, 0.8737], ["N", 0.1448, 0.3979, 0.1185], ["N", 0.939, 0.8337, 0.2511], ["O", 0.4826, 0.3051, 0.836], ["O", 0.4052, 0.86, 0.9973], ["Ti", 0.9044, 0.5294, 0.5126], ["O", 0.7978, 0.9314, 0.542], ["Ta", 0.4102, 0.967, 0.6201], ["O", 0.8224, 0.2083, 0.9468], ["N", 0.0892, 0.9111, 0.0814], ["Ti", 0.6714, 0.5181, 0.6863], ["O", 0.0345, 0.5784, 0.2384], ["Ti", 0.7953, 0.3463, 0.1365], ["Ta", 0.8132, 0.0623, 0.871], ["Ta", 0.4882, 0.1382, 0.8438], ["O", 0.6687, 0.3662, 0.994], ["O", 0.7277, 0.7897, 0.3646], ["O", 0.0699, 0.754, 0.888], ["O", 0.8546, 0.8211, 0.8175], ["O", 0.959, 0.336, 0.8089], ["O", 0.4519, 0.8133, 0.2401], ["O", 0.6307, 0.9394, 0.1801], ["O", 0.297, 0.9768, 0.2027], ["O", 0.9368, 0.3726, 0.5771], ["Ta", 0.9833, 0.1795, 0.3306], ["O", 0.5036, 0.3485, 0.2944], ["O", 0.2105, 0.6945, 0.0784], ["Ti", 0.6707, 0.0894, 0.269], ["Ta", 0.5359, 0.4608, 0.9214], ["O", 0.852, 0.0566, 0.2889], ["O", 0.414, 0.3789, 0.0482], ["O", 0.5409, 0.1054, 0.6704], ["Ta", 0.223, 0.8467, 0.9557], ["Ta", 0.3946, 0.501, 0.6043], ["O", 0.9043, 0.3179, 0.269], ["Ta", 0.6855, 0.0563, 0.5674], ["O", 0.2807, 0.8671, 0.554], ["N", 0.5002, 0.5535, 0.7572], ["Ta", 0.1908, 0.9313, 0.4125], ["O", 0.1299, 0.2927, 0.3769], ["O", 0.7115, 0.4605, 0.2061], ["O", 0.1379, 0.2082, 0.9515], ["N", 0.1759, 0.4907, 0.9071], ["Ti", 0.1685, 0.6628, 0.518], ["Ti", 0.8037, 0.3827, 0.8782], ["O", 0.9442, 0.695, 0.469], ["N", 0.9867, 0.05, 0.7932], ["N", 0.2918, 0.5275, 0.2427], ["O", 0.0977, 0.5285, 0.46], ["O", 0.2321, 0.5551, 0.6614], ["Ti", 0.4433, 0.2515, 0.1688], ["O", 0.7797, 0.489, 0.4206], ["O", 0.2858, 0.2123, 0.1787], ["O", 0.9639, 0.1521, 0.4969], ["Ti", 0.2251, 0.2376, 0.5194], ["Ta", 0.4549, 0.9622, 0.1358], ["N", 0.3516, 0.6243, 0.4838], ["N", 0.2938, 0.7189, 0.8447], ["O", 0.7126, 0.3684, 0.7331], ["O", 0.697, 0.7081, 0.1044], ["O", 0.1744, 0.9237, 0.7941], ["O", 0.117, 0.0597, 0.301], ["Ti", 0.6282, 0.7615, 0.2426], ["O", 0.4949, 0.1038, 0.2533], ["Ta", 0.361, 0.6704, 0.3169], ["Ta", 0.1735, 0.0898, 0.1144], ["O", 0.5691, 0.4831, 0.5366], ["Ta", 0.6137, 0.4712, 0.3549], ["N", 0.3418, 0.3435, 0.5584], ["Ta", 0.2827, 0.5182, 0.0544], ["O", 0.8319, 0.9584, 0.0155], ["N", 0.4477, 0.5953, 0.9927], ["O", 0.2518, 0.0283, 0.9682], ["Ti", 0.1538, 0.0971, 0.8161], ["O", 0.5411, 0.9513, 0.5103], ["O", 0.0781, 0.7262, 0.6621], ["Ti", 0.4673, 0.7196, 0.8587], ["O", 0.0039, 0.1409, 0.1349], ["O", 0.6943, 0.2085, 0.168], ["O", 0.6375, 0.0506, 0.87], ["N", 0.2057, 0.7654, 0.3496], ["O", 0.4659, 0.1169, 0.0237], ["O", 0.4577, 0.8518, 0.7289], ["N", 0.7917, 0.1373, 0.6912], ["Ta", 0.765, 0.7133, 0.9421], ["O", 0.8118, 0.5885, 0.6401], ["O", 0.135, 0.2025, 0.671], ["Ta", 0.0367, 0.7262, 0.1523], ["O", 0.0432, 0.9161, 0.4843], ["O", 0.3419, 0.0837, 0.7606], ["N", 0.5438, 0.6182, 0.3129], ["Ti", 0.1399, 0.4521, 0.2801], ["O", 0.9198, 0.6877, 0.0366], ["O", 0.6822, 0.1534, 0.4288], ["Ti", 0.1642, 0.6307, 0.7991], ["O", 0.2885, 0.0824, 0.4909]]}, "structure_after_r2scan": {"lattice_angstrom": [[10.94, -0.204, -0.181], [-0.204, 10.663, -0.005], [-0.181, -0.005, 11.158]], "sites_fractional": [["Ta", 0.9498, 0.2256, 0.666], ["O", 0.6174, 0.7893, 0.8938], ["Ti", 0.9306, 0.9715, 0.1409], ["Ti", 0.0682, 0.3626, 0.9738], ["Ti", 0.0055, 0.8425, 0.7528], ["Ti", 0.8679, 0.8519, 0.4101], ["O", 0.9082, 0.4111, 0.0289], ["N", 0.7206, 0.5552, 0.88], ["N", 0.1507, 0.3946, 0.1215], ["N", 0.9334, 0.8299, 0.2437], ["O", 0.4838, 0.3116, 0.8375], ["O", 0.3992, 0.8573, 0.9818], ["Ti", 0.9053, 0.5377, 0.521], ["O", 0.7901, 0.919, 0.549], ["Ta", 0.4012, 0.9668, 0.6208], ["O", 0.817, 0.1914, 0.9373], ["N", 0.0832, 0.91, 0.0779], ["Ti", 0.6811, 0.5203, 0.6982], ["O", 0.0373, 0.576, 0.2397], ["Ti", 0.7955, 0.3538, 0.1502], ["Ta", 0.8102, 0.042, 0.8571], ["Ta", 0.4916, 0.1398, 0.8369], ["O", 0.671, 0.3635, 0.0063], ["O", 0.7055, 0.8818, 0.3354], ["O", 0.0591, 0.7407, 0.8771], ["O", 0.8458, 0.8338, 0.8138], ["O", 0.9577, 0.3328, 0.8185], ["O", 0.4558, 0.8095, 0.2212], ["O", 0.6246, 0.9437, 0.1395], ["O", 0.2994, 0.9737, 0.1879], ["O", 0.9516, 0.3843, 0.5938], ["Ta", 0.994, 0.1829, 0.3329], ["O", 0.506, 0.3521, 0.3043], ["O", 0.2056, 0.696, 0.0734], ["Ti", 0.676, 0.0662, 0.2673], ["Ta", 0.5423, 0.4665, 0.9272], ["O", 0.8673, 0.0548, 0.2943], ["O", 0.4182, 0.3809, 0.0529], ["O", 0.5343, 0.1075, 0.6623], ["Ta", 0.2137, 0.8392, 0.9506], ["Ta", 0.4029, 0.5036, 0.612], ["O", 0.9242, 0.326, 0.2702], ["Ta", 0.6783, 0.0458, 0.5646], ["O", 0.263, 0.8569, 0.5611], ["N", 0.5039, 0.5593, 0.765], ["Ta", 0.185, 0.932, 0.4133], ["O", 0.1467, 0.3032, 0.3831], ["O", 0.7165, 0.4676, 0.2255], ["O", 0.1387, 0.2036, 0.9555], ["N", 0.1759, 0.4826, 0.9101], ["Ti", 0.1889, 0.6697, 0.5274], ["Ti", 0.804, 0.3672, 0.8891], ["O", 0.8692, 0.6949, 0.4421], ["N", 0.9856, 0.0521, 0.7912], ["N", 0.3002, 0.5374, 0.2374], ["O", 0.0802, 0.5595, 0.4648], ["O", 0.2376, 0.5538, 0.6606], ["Ti", 0.4495, 0.2564, 0.1728], ["O", 0.7792, 0.457, 0.445], ["O", 0.2938, 0.2119, 0.1808], ["O", 0.9778, 0.1626, 0.4991], ["Ti", 0.2232, 0.2397, 0.5293], ["Ta", 0.4519, 0.9666, 0.1139], ["N", 0.3591, 0.621, 0.4858], ["N", 0.2828, 0.71, 0.8442], ["O", 0.7167, 0.3646, 0.7405], ["O", 0.7001, 0.7078, 0.1035], ["O", 0.1652, 0.9183, 0.7897], ["O", 0.1268, 0.063, 0.3013], ["Ti", 0.627, 0.7721, 0.2309], ["O", 0.5056, 0.1013, 0.2432], ["Ta", 0.3718, 0.6768, 0.3214], ["Ta", 0.1747, 0.0878, 0.1103], ["O", 0.5716, 0.4911, 0.5476], ["Ta", 0.6196, 0.4758, 0.3693], ["N", 0.3489, 0.3384, 0.5707], ["Ta", 0.2883, 0.5215, 0.053], ["O", 0.8288, 0.944, 0.0109], ["N", 0.45, 0.5987, 0.9929], ["O", 0.2488, 0.0241, 0.9654], ["Ti", 0.1522, 0.0965, 0.8176], ["O", 0.5262, 0.9377, 0.5153], ["O", 0.0659, 0.7169, 0.6546], ["Ti", 0.463, 0.7239, 0.8561], ["O", 0.0096, 0.1421, 0.1366], ["O", 0.7179, 0.2015, 0.1803], ["O", 0.6337, 0.0416, 0.855], ["N", 0.2188, 0.7703, 0.348], ["O", 0.4686, 0.1222, 0.0127], ["O", 0.4471, 0.8491, 0.7301], ["N", 0.7919, 0.1324, 0.6832], ["Ta", 0.766, 0.721, 0.9461], ["O", 0.8212, 0.5937, 0.6522], ["O", 0.1379, 0.2093, 0.6801], ["Ta", 0.0349, 0.7256, 0.1534], ["O", 0.0345, 0.9041, 0.475], ["O", 0.3406, 0.082, 0.7623], ["N", 0.5613, 0.6349, 0.3289], ["Ti", 0.1462, 0.4529, 0.2749], ["O", 0.9203, 0.681, 0.0345], ["O", 0.6833, 0.1364, 0.4254], ["Ti", 0.1551, 0.616, 0.794], ["O", 0.2846, 0.0779, 0.5003]]}, "run_times": ["r²SCAN and HSE06 on the channel's crystal in our DFT code (4 atoms): 11 s on 16 vCPUs (Intel Xeon).", "melt, quench and vibrations of the glass with PET-MAD, 6 runs (103 atoms): 1,838 to 2,485 s each on 4 vCPUs (AMD EPYC).", "r²SCAN relaxation of the glass in our DFT code, 6 runs (103 atoms): 249 to 842 s each on 16 vCPUs (AMD EPYC, Intel Xeon).", "levels of the glass in our DFT code, once with HSE06 and twice with dielectric-dependent PBE0, 6 runs (103 atoms): 284 to 391 s each on 16 vCPUs (AMD EPYC, Intel Xeon).", "melt and quench of the insulator on the channel with PET-MAD, 10 runs (286 atoms): 745 to 3,928 s each on 16 vCPUs (AMD EPYC, Intel Xeon).", "r²SCAN relaxation of the stack in our DFT code, 10 runs (376 atoms): 342 to 1,274 s each on 16 vCPUs (AMD EPYC, Intel Xeon)."]}